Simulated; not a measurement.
{"formula": "Sr10Cu5WMo4O30", "space_group": "C2/m", "property": "band gap", "method": {"name": "HSE06, without phonons or spin–orbit coupling, but for the values that name the coupling", "program": "dft", "known_error": "In our tests on nine magnetic oxides of copper, HSE06's gap was always wider than the measured one, by 1.4 eV on average."}, "notes": ["Excitations within a partly filled d shell can absorb light far below this gap.", "That is with the moments along c, and is only an estimate, since a magnet's band edges may be other states in the two methods.", "The remaining notes are on the crystal's structure and ground state.", "r²SCAN can choose the wrong magnetic order, or give one to a crystal that really has none."], "structure": {"cell": {"a": 7.61, "b": 8.522, "c": 19.402, "beta": 101.3}, "sites": [["Sr", "4g", 0, 0.25, 0], ["Sr", "8j", 0.0999, 0.25, 0.1998], ["Sr", "8j", 0.1997, 0.2499, 0.3994], ["Cu", "2c", 0, 0, 0.5], ["Cu", "4i", 0.2, 0, 0.9001], ["Cu", "4i", 0.3998, 0, 0.2997], ["W", "2d", 0, 0.5, 0.5], ["Mo", "4i", 0.1002, 0, 0.7001], ["Mo", "4i", 0.3, 0, 0.0999], ["O", "4h", 0, 0.275, 0.5], ["O", "4i", 0.0434, 0, 0.0814], ["O", "4i", 0.0968, 0, 0.6013], ["O", "4i", 0.1034, 0, 0.7991], ["O", "4i", 0.1564, 0, 0.3183], ["O", "4i", 0.2434, 0, 0.4812], ["O", "4i", 0.2968, 0, 0.001], ["O", "4i", 0.3031, 0, 0.1988], ["O", "4i", 0.3567, 0, 0.7187], ["O", "4i", 0.4435, 0, 0.8816], ["O", "4i", 0.4972, 0, 0.401], ["O", "8j", 0.1001, 0.2249, 0.7002], ["O", "8j", 0.2001, 0.2751, 0.9001]], "relaxed_in": "r²SCAN", "starting_structure": "a calculated one from the Materials Project"}, "values": {"band_gap_eV": 3.25, "gap_type": null, "least_direct_gap_eV": null, "band_gap_with_spin_orbit_eV": 3.25, "sizes_of_the_largest_moments_within_atomic_spheres_μB": {"Cu": 0.77}}, "ground_state": {"method": "r²SCAN", "program": "dft", "energy_above_hull_meV_per_atom": 39, "band_gap_eV": 1.05, "band_gap_with_spin_orbit_eV": 1.04, "magnetic_order": "antiferromagnetic"}, "notes_on_the_results": {"notes": ["Whether the gap is direct is left open, since the calculated cell, of 100 atoms, is nearly 10 copies of a smaller one, whose bands it folds together.", "Spin–orbit coupling doesn't change the gap in r²SCAN on this structure, and so is taken not to change HSE06's."]}, "run_times": {"this_property": ["HSE06 single point with band energies (100 atoms, 6 k-points, bands at 3 k-points, spin-polarised): 8.1 min on 32 vCPUs (Intel Xeon)."]}}